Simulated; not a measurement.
{"pair": "Lu–Hg", "atomic_numbers": [71, 80], "series": ["Short-range repulsion between Lu and another atom", "Short-range repulsion between Hg and another atom"], "about": "The energy of two neutral atoms as they're pushed together, over that of the separate atoms in the same method. It sets how an ion scatters and slows in plasma etching, sputtering and implantation. Each value is that of the lowest electronic state found with the nuclei at rest. A real collision can be too fast to stay in that state, and can eject electrons, and in a solid the neighbours change the last few eV.", "method": "All-electron calculations in PySCF, spin-unrestricted, with scalar relativity (spin-free X2C), Gaussian nuclei, density fitting and no spin–orbit coupling. The basis is Dyall's uncontracted all-electron triple-zeta one, to which we added even-tempered diffuse functions, and d and f functions in its gaps. It has no counterpoise correction. Of the functionals, r²SCAN is the main one, and only ωB97M-V has a term for dispersion.", "search": "At each distance r²SCAN searched the spins and the numbers of filled σ, π, δ and φ orbitals, in the like double-zeta basis, with real orbitals and the symmetry C2v. It moved one electron at a time, tried the neighbouring distances' configurations and orbitals, and tried opposite spins on the two atoms. The other methods ranked up to twelve of its configurations within 2 eV of its lowest, in that basis. Its own lowest few and each of theirs were then run in the triple-zeta basis, where each method gives its lowest. They all start from r²SCAN's orbitals, so they can miss a state that it puts higher or lacks, as where Hartree–Fock would part the two spins further, or slide into another of the same symmetry. No solution's stability was tested, so one may be a saddle point, and too high. For each free atom, up to eight within 2 eV were run in every method. A d-block atom was also run from every high-spin filling of its s and d orbitals, and of their hybrids. Under about 100 eV, Hartree–Fock then made a like search of its own for the pair, and gives the lower of its two results. MP2 and CCSD(T) weren't run on that search's states.", "correlated_methods": "CCSD(T) is unrestricted MP2 in the triple-zeta basis, plus the difference between CCSD(T) and MP2 in the double-zeta one, without its highest empty orbitals. For the pair it's the lowest over the configurations that are lowest in r²SCAN, ωB97M-V or MP2. A run with an amplitude over 0.6 has broken down, and isn't counted, for the pair or for an atom. CCSD(T) also needs the same Hartree–Fock determinant in both bases. So under 100 eV it isn't given where a jump in the difference between their MP2 correlation energies suggests otherwise, as at about 0.2% of points. MP2 and CCSD(T) correlate the outer 35 of the 151 electrons, and are given only at distances where a gap still lies between those and the rest. In MP2 tests of four heavy pairs that freeze shallow shells, that raised the repulsion by up to 4% at 20 to 110 eV, and by up to 16% at a few eV.", "formulas": "ZBL, Kr–C and Molière aren't calculations of this pair. They're the general screened Coulomb formulas that simulators of sputtering and implantation use, with the last two on Firsov's screening length, as in SDTrimSP's manual (Mutzke et al., report IPP 2019-02).", "numerical_checks": "A sample of 89 pairs was searched again, about twice as widely. Atoms with open d shells are the hardest to search, and there is one such atom in 39 of those pairs, and two in 14. Of the sample's 1845 distances, the second search was over 0.05 eV lower at 5 (at worst by 0.08 eV, for Mg–La at 2.2 Å, or 4% of its energy of 2.11 eV), and the first at 4 (at worst by 0.12 eV, for Br–Zr at 2 Å, or 7.1% of its energy of -1.67 eV). At 24 test geometries of 12 pairs, a much finer grid, exact integrals on the same density, and dropping fewer nearly dependent functions each moved r²SCAN's repulsion by at most 0.004 eV, and at most 0.7%.", "lab_check": "This sort of pair hasn't been checked against measurements, which we have only for pairs of noble gases. Pairs of noble gases missed our check against 26 curves of 14 pairs, which were fitted to the scattering of fast beams between 1954 and 1974, and mostly come from one review (Leonas, Sov. Phys. Usp. 15, 266 (1973)). At the middles of those curves, from 0.4 to 78 eV, r²SCAN's closest approach is off by a mean 5.4% (the mark was 5%, the signed mean is +3.7% and the worst 13%), CCSD(T)'s by 5.4% and the ZBL formula's by 9.7%. In its changes between pairs, of a mean 0.61 Å, r²SCAN is off by 21% (the mark was a third), with the right sign in 219 of the 222 over 0.1 Å.", "free_atoms_in_r²SCAN": {"Lu": {"spin": 1, "highest_filled_level_eV": -2.62}, "Hg": {"spin": 0, "highest_filled_level_eV": -7.01}}, "energies_eV": [{"distance_Å": 0.45, "r²SCAN": 7533.4, "LDA": 7516.6, "PBE0": 7528.2, "ωB97M-V": 7532.9, "Hartree–Fock": 7533.6, "ZBL": 8781.2, "Kr–C": 7213.2, "Molière": 9252.6}, {"distance_Å": 0.5, "r²SCAN": 5302.8, "LDA": 5288.7, "PBE0": 5299.4, "ωB97M-V": 5302.9, "Hartree–Fock": 5303.9, "ZBL": 6289.3, "Kr–C": 5082.6, "Molière": 6702.9}, {"distance_Å": 0.6, "r²SCAN": 2688.8, "LDA": 2680.0, "PBE0": 2686.3, "ωB97M-V": 2688.8, "Hartree–Fock": 2685.4, "ZBL": 3401.6, "Kr–C": 2662.3, "Molière": 3628.9}, {"distance_Å": 0.7, "r²SCAN": 1474.3, "LDA": 1468.0, "PBE0": 1473.0, "ωB97M-V": 1475.0, "Hartree–Fock": 1473.2, "ZBL": 1940.1, "Kr–C": 1469.9, "Molière": 2023.4}, {"distance_Å": 0.8, "r²SCAN": 845.7, "LDA": 840.9, "PBE0": 845.1, "ωB97M-V": 846.6, "Hartree–Fock": 846.2, "ZBL": 1151.8, "Kr–C": 841.8, "Molière": 1152.2}, {"distance_Å": 0.9, "r²SCAN": 501.4, "LDA": 497.7, "PBE0": 501.3, "ωB97M-V": 502.5, "Hartree–Fock": 503.0, "MP2": 500.4, "CCSD(T)": 502.1, "ZBL": 706.3, "Kr–C": 494.7, "Molière": 666.5}, {"distance_Å": 1.0, "r²SCAN": 306.8, "LDA": 303.9, "PBE0": 307.1, "ωB97M-V": 308.0, "Hartree–Fock": 309.0, "MP2": 305.7, "CCSD(T)": 307.7, "ZBL": 445.3, "Kr–C": 296.2, "Molière": 390.4}, {"distance_Å": 1.1, "r²SCAN": 192.9, "LDA": 190.6, "PBE0": 193.4, "ωB97M-V": 194.2, "Hartree–Fock": 195.5, "MP2": 192.0, "CCSD(T)": 194.0, "ZBL": 287.7, "Kr–C": 179.8, "Molière": 231.0}, {"distance_Å": 1.2, "r²SCAN": 124.0, "LDA": 122.0, "PBE0": 124.6, "ωB97M-V": 125.3, "Hartree–Fock": 126.7, "MP2": 123.4, "CCSD(T)": 125.2, "ZBL": 190.0, "Kr–C": 110.3, "Molière": 137.8}, {"distance_Å": 1.3, "r²SCAN": 81.11, "LDA": 79.35, "PBE0": 81.68, "ωB97M-V": 82.31, "Hartree–Fock": 83.83, "MP2": 80.64, "CCSD(T)": 82.26, "ZBL": 128.0, "Kr–C": 68.26, "Molière": 82.8}, {"distance_Å": 1.4, "r²SCAN": 53.75, "LDA": 52.2, "PBE0": 54.31, "ωB97M-V": 54.88, "Hartree–Fock": 56.41, "MP2": 53.4, "CCSD(T)": 54.86, "ZBL": 87.82, "Kr–C": 42.52, "Molière": 50.04}, {"distance_Å": 1.5, "r²SCAN": 35.99, "LDA": 34.64, "PBE0": 36.55, "ωB97M-V": 37.05, "Hartree–Fock": 38.54, "MP2": 35.73, "CCSD(T)": 37.04, "ZBL": 61.21, "Kr–C": 26.63, "Molière": 30.4}, {"distance_Å": 1.6, "r²SCAN": 24.32, "LDA": 23.14, "PBE0": 24.86, "ωB97M-V": 25.31, "Hartree–Fock": 26.7, "MP2": 24.12, "CCSD(T)": 25.3, "ZBL": 43.27, "Kr–C": 16.76, "Molière": 18.55}, {"distance_Å": 1.8, "r²SCAN": 11.27, "LDA": 10.09, "PBE0": 11.66, "ωB97M-V": 11.81, "Hartree–Fock": 13.3, "MP2": 11.04, "CCSD(T)": 11.77, "ZBL": 22.4, "Kr–C": 6.72, "Molière": 6.983}, {"distance_Å": 2.0, "r²SCAN": 5.038, "LDA": 4.09, "PBE0": 5.336, "ωB97M-V": 5.43, "Hartree–Fock": 6.843, "MP2": 4.857, "CCSD(T)": 5.373, "ZBL": 12.04, "Kr–C": 2.728, "Molière": 2.662}, {"distance_Å": 2.2, "r²SCAN": 2.035, "LDA": 1.279, "PBE0": 2.256, "ωB97M-V": 2.313, "Hartree–Fock": 3.399, "MP2": 1.936, "CCSD(T)": 2.255, "ZBL": 6.651, "Kr–C": 1.119, "Molière": 1.025}, {"distance_Å": 2.4, "r²SCAN": 0.595, "LDA": -0.01, "PBE0": 0.754, "ωB97M-V": 0.799, "Hartree–Fock": 1.605, "MP2": 0.582, "CCSD(T)": 0.746, "ZBL": 3.748, "Kr–C": 0.463, "Molière": 0.398}, {"distance_Å": 2.6, "r²SCAN": -0.061, "LDA": -0.549, "PBE0": 0.053, "ωB97M-V": 0.105, "Hartree–Fock": 0.689, "MP2": 0.016, "CCSD(T)": 0.058, "ZBL": 2.143, "Kr–C": 0.193, "Molière": 0.156}, {"distance_Å": 2.8, "r²SCAN": -0.32, "LDA": -0.718, "PBE0": -0.237, "ωB97M-V": -0.173, "Hartree–Fock": 0.247, "MP2": -0.158, "CCSD(T)": -0.21, "ZBL": 1.239, "Kr–C": 0.081, "Molière": 0.061}], "closest_approach": {"about": "The turning point of a head-on collision with that energy in the centre-of-mass frame, by interpolating each method's energies.", "values": [{"energy_eV": 1, "distance_Å": {"r²SCAN": 2.326, "LDA": 2.232, "PBE0": 2.355, "ωB97M-V": 2.363, "Hartree–Fock": 2.515, "MP2": 2.319, "CCSD(T)": 2.354, "ZBL": 2.879, "Kr–C": 2.225, "Molière": 2.205}, "formulas'_errors_in_%_of_r²SCAN's_distance": {"ZBL": 23.8, "Kr–C": -4.3, "Molière": -5.2}, "of_the_methods_but_Hartree–Fock": {"spread_in_%_of_r²SCAN's_distance": 5.6, "against_ZBL": "all stop the atoms closer together"}}, {"energy_eV": 3, "distance_Å": {"r²SCAN": 2.119, "LDA": 2.061, "PBE0": 2.137, "ωB97M-V": 2.142, "Hartree–Fock": 2.234, "MP2": 2.109, "CCSD(T)": 2.138, "ZBL": 2.479, "Kr–C": 1.979, "Molière": 1.975}, "formulas'_errors_in_%_of_r²SCAN's_distance": {"ZBL": 17.0, "Kr–C": -6.6, "Molière": -6.8}, "of_the_methods_but_Hartree–Fock": {"spread_in_%_of_r²SCAN's_distance": 3.8, "against_ZBL": "all stop the atoms closer together"}}, {"energy_eV": 10, "distance_Å": {"r²SCAN": 1.831, "LDA": 1.802, "PBE0": 1.84, "ωB97M-V": 1.844, "Hartree–Fock": 1.886, "MP2": 1.825, "CCSD(T)": 1.842, "ZBL": 2.062, "Kr–C": 1.713, "Molière": 1.726}, "formulas'_errors_in_%_of_r²SCAN's_distance": {"ZBL": 12.6, "Kr–C": -6.4, "Molière": -5.7}, "of_the_methods_but_Hartree–Fock": {"spread_in_%_of_r²SCAN's_distance": 2.3, "against_ZBL": "all stop the atoms closer together"}}, {"energy_eV": 30, "distance_Å": {"r²SCAN": 1.546, "LDA": 1.536, "PBE0": 1.551, "ωB97M-V": 1.555, "Hartree–Fock": 1.568, "MP2": 1.544, "CCSD(T)": 1.555, "ZBL": 1.71, "Kr–C": 1.474, "Molière": 1.503}, "formulas'_errors_in_%_of_r²SCAN's_distance": {"ZBL": 10.6, "Kr–C": -4.6, "Molière": -2.8}, "of_the_methods_but_Hartree–Fock": {"spread_in_%_of_r²SCAN's_distance": 1.3, "against_ZBL": "all stop the atoms closer together"}}, {"energy_eV": 100, "distance_Å": {"r²SCAN": 1.25, "LDA": 1.246, "PBE0": 1.252, "ωB97M-V": 1.253, "Hartree–Fock": 1.257, "MP2": 1.249, "CCSD(T)": 1.253, "ZBL": 1.365, "Kr–C": 1.22, "Molière": 1.263}, "formulas'_errors_in_%_of_r²SCAN's_distance": {"ZBL": 9.2, "Kr–C": -2.4, "Molière": 1.0}, "of_the_methods_but_Hartree–Fock": {"spread_in_%_of_r²SCAN's_distance": 0.6, "against_ZBL": "all stop the atoms closer together"}}, {"energy_eV": 300, "distance_Å": {"r²SCAN": 1.005, "LDA": 1.003, "PBE0": 1.005, "ωB97M-V": 1.006, "Hartree–Fock": 1.006, "MP2": 1.004, "CCSD(T)": 1.005, "ZBL": 1.09, "Kr–C": 0.997, "Molière": 1.05}, "formulas'_errors_in_%_of_r²SCAN's_distance": {"ZBL": 8.5, "Kr–C": -0.7, "Molière": 4.5}, "of_the_methods_but_Hartree–Fock": {"spread_in_%_of_r²SCAN's_distance": 0.3, "against_ZBL": "all stop the atoms closer together"}}, {"energy_eV": 1000, "distance_Å": {"r²SCAN": 0.769, "LDA": 0.768, "PBE0": 0.769, "ωB97M-V": 0.769, "Hartree–Fock": 0.769, "ZBL": 0.828, "Kr–C": 0.769, "Molière": 0.826}, "formulas'_errors_in_%_of_r²SCAN's_distance": {"ZBL": 7.7, "Kr–C": -0.1, "Molière": 7.3}, "of_the_methods_but_Hartree–Fock": {"spread_in_%_of_r²SCAN's_distance": 0.1, "against_ZBL": "all stop the atoms closer together"}}, {"energy_eV": 3000, "distance_Å": {"r²SCAN": 0.583, "LDA": 0.583, "PBE0": 0.583, "ωB97M-V": 0.583, "Hartree–Fock": 0.583, "ZBL": 0.622, "Kr–C": 0.581, "Molière": 0.632}, "formulas'_errors_in_%_of_r²SCAN's_distance": {"ZBL": 6.6, "Kr–C": -0.4, "Molière": 8.4}, "of_the_methods_but_Hartree–Fock": {"spread_in_%_of_r²SCAN's_distance": 0.1, "against_ZBL": "all stop the atoms closer together"}}]}, "momentum_transfer_cross_section": {"about": "The classical scattering integral of 1 − cos θ over the impact area, at that energy in the centre-of-mass frame, by our own quadrature. A calculated curve counts only where it's positive, so the pair's attraction is left out. The nuclear stopping is the energy that the moving atom loses to one at rest, integrated over the impact area, and so is that area times half its loss in a head-on collision. It's for the elements' mean masses, and leaves out electronic stopping.", "values": [{"energy_eV": 100, "area_Å²": {"r²SCAN": 5.59, "LDA": 5.55, "PBE0": 5.6, "ωB97M-V": 5.62, "Hartree–Fock": 5.66, "MP2": 5.58, "CCSD(T)": 5.62, "ZBL": 6.68, "Kr–C": 5.23, "Molière": 5.54}, "formulas'_errors_in_%_of_r²SCAN's_area": {"ZBL": 19.5, "Kr–C": -6.4, "Molière": -0.9}, "nuclear_stopping": {"Lu on Hg": {"energy_in_the_laboratory_eV": 187, "eV_Å²": {"r²SCAN": 521.0, "ZBL": 622.0}}, "Hg on Lu": {"energy_in_the_laboratory_eV": 215, "eV_Å²": {"r²SCAN": 597.0, "ZBL": 713.0}}}}, {"energy_eV": 300, "area_Å²": {"r²SCAN": 3.66, "LDA": 3.65, "PBE0": 3.67, "ωB97M-V": 3.67, "Hartree–Fock": 3.68, "MP2": 3.66, "CCSD(T)": 3.67, "ZBL": 4.32, "Kr–C": 3.57, "Molière": 3.9}, "formulas'_errors_in_%_of_r²SCAN's_area": {"ZBL": 17.9, "Kr–C": -2.5, "Molière": 6.6}, "nuclear_stopping": {"Lu on Hg": {"energy_in_the_laboratory_eV": 562, "eV_Å²": {"r²SCAN": 1020.0, "ZBL": 1210.0}}, "Hg on Lu": {"energy_in_the_laboratory_eV": 644, "eV_Å²": {"r²SCAN": 1170.0, "ZBL": 1380.0}}}}, {"energy_eV": 1000, "area_Å²": {"r²SCAN": 2.19, "LDA": 2.18, "PBE0": 2.19, "ωB97M-V": 2.19, "Hartree–Fock": 2.19, "ZBL": 2.55, "Kr–C": 2.19, "Molière": 2.49}, "formulas'_errors_in_%_of_r²SCAN's_area": {"ZBL": 16.5, "Kr–C": -0.2, "Molière": 13.6}, "nuclear_stopping": {"Lu on Hg": {"energy_in_the_laboratory_eV": 1872, "eV_Å²": {"r²SCAN": 2040.0, "ZBL": 2380.0}}, "Hg on Lu": {"energy_in_the_laboratory_eV": 2146, "eV_Å²": {"r²SCAN": 2340.0, "ZBL": 2730.0}}}}, {"energy_eV": 3000, "area_Å²": {"r²SCAN": 1.29, "LDA": 1.29, "PBE0": 1.29, "ωB97M-V": 1.29, "Hartree–Fock": 1.29, "ZBL": 1.48, "Kr–C": 1.29, "Molière": 1.52}, "formulas'_errors_in_%_of_r²SCAN's_area": {"ZBL": 14.8, "Kr–C": -0.1, "Molière": 17.5}, "nuclear_stopping": {"Lu on Hg": {"energy_in_the_laboratory_eV": 5617, "eV_Å²": {"r²SCAN": 3610.0, "ZBL": 4150.0}}, "Hg on Lu": {"energy_in_the_laboratory_eV": 6439, "eV_Å²": {"r²SCAN": 4140.0, "ZBL": 4750.0}}}}]}, "electronic_states": {"about": "In r²SCAN. The screening is the energy as a share of the bare nuclei's repulsion. The spin is the excess of electrons with one spin over those with the other, or 2S. Where S² is well over S(S + 1), the determinant mixes several spin states, and its spin needn't be the true ground state's. Other methods' spins are given where their lowest configuration's differs. A dipole is positive if the second atom's end is. The next configuration's energy is over the lowest's, and is given only where one that was run lies within 1 eV. It has to differ in its numbers of σ, π, δ or φ electrons, or of doubly filled orbitals.", "values": [{"distance_Å": 0.45, "screening": 0.0414, "electrons": "49 σ, 64 π, 30 δ, 8 φ", "spin": 3, "S²": 3.76, "highest_filled_level_eV": -3.64, "dipole_D": -1.45, "next_configuration_eV": 0.76, "starts_tried": 18}, {"distance_Å": 0.5, "screening": 0.0324, "electrons": "50 σ, 64 π, 29 δ, 8 φ", "spin": 1, "S²": 0.76, "highest_filled_level_eV": -2.79, "dipole_D": -1.27, "next_configuration_eV": 0.86, "starts_tried": 20}, {"distance_Å": 0.6, "screening": 0.0197, "electrons": "51 σ, 64 π, 28 δ, 8 φ", "spin": 1, "S²": 0.75, "highest_filled_level_eV": -3.91, "dipole_D": -4.39, "next_configuration_eV": 0.54, "starts_tried": 17}, {"distance_Å": 0.7, "screening": 0.0126, "electrons": "51 σ, 64 π, 28 δ, 8 φ", "spin": 1, "S²": 0.76, "highest_filled_level_eV": -3.91, "dipole_D": -5.49, "next_configuration_eV": 0.22, "starts_tried": 19}, {"distance_Å": 0.8, "screening": 0.00827, "electrons": "52 σ, 63 π, 28 δ, 8 φ", "spin": 1, "S²": 0.76, "highest_filled_level_eV": -3.92, "dipole_D": -6.08, "spin_in_other_methods": {"Hartree–Fock": 3}, "next_configuration_eV": 0.25, "starts_tried": 19}, {"distance_Å": 0.9, "screening": 0.00552, "electrons": "52 σ, 63 π, 28 δ, 8 φ", "spin": 1, "S²": 0.76, "highest_filled_level_eV": -3.82, "dipole_D": -5.78, "spin_in_other_methods": {"Hartree–Fock": 3}, "next_configuration_eV": 0.12, "starts_tried": 19}, {"distance_Å": 1.0, "screening": 0.00375, "electrons": "53 σ, 62 π, 28 δ, 8 φ", "spin": 3, "S²": 3.76, "highest_filled_level_eV": -4.02, "dipole_D": -1.02, "spin_in_other_methods": {"LDA": 1, "ωB97M-V": 1, "CCSD(T)": 1}, "next_configuration_eV": 0.05, "starts_tried": 19}, {"distance_Å": 1.1, "screening": 0.00259, "electrons": "53 σ, 62 π, 28 δ, 8 φ", "spin": 3, "S²": 3.76, "highest_filled_level_eV": -4.15, "dipole_D": -1.49, "next_configuration_eV": 0.33, "starts_tried": 19}, {"distance_Å": 1.2, "screening": 0.00182, "electrons": "53 σ, 62 π, 28 δ, 8 φ", "spin": 3, "S²": 3.76, "highest_filled_level_eV": -4.29, "dipole_D": -2.09, "next_configuration_eV": 0.52, "starts_tried": 20}, {"distance_Å": 1.3, "screening": 0.00129, "electrons": "53 σ, 62 π, 28 δ, 8 φ", "spin": 3, "S²": 3.76, "highest_filled_level_eV": -4.42, "dipole_D": -2.71, "next_configuration_eV": 0.74, "starts_tried": 20}, {"distance_Å": 1.4, "screening": 0.00092, "electrons": "53 σ, 62 π, 28 δ, 8 φ", "spin": 3, "S²": 3.76, "highest_filled_level_eV": -4.5, "dipole_D": -3.27, "next_configuration_eV": 0.93, "starts_tried": 20}, {"distance_Å": 1.5, "screening": 0.00066, "electrons": "53 σ, 62 π, 28 δ, 8 φ", "spin": 3, "S²": 3.76, "highest_filled_level_eV": -4.26, "dipole_D": -3.74, "next_configuration_eV": 0.53, "starts_tried": 22}, {"distance_Å": 1.6, "screening": 0.000476, "electrons": "53 σ, 62 π, 28 δ, 8 φ", "spin": 3, "S²": 3.76, "highest_filled_level_eV": -4.0, "dipole_D": -4.1, "next_configuration_eV": 0.29, "starts_tried": 21}, {"distance_Å": 1.8, "screening": 0.000248, "electrons": "54 σ, 61 π, 28 δ, 8 φ", "spin": 1, "S²": 1.0, "highest_filled_level_eV": -3.94, "dipole_D": -0.79, "spin_in_other_methods": {"Hartree–Fock": 3}, "next_configuration_eV": 0.05, "starts_tried": 18}, {"distance_Å": 2.0, "screening": 0.000123, "electrons": "54 σ, 61 π, 28 δ, 8 φ", "spin": 1, "S²": 0.93, "highest_filled_level_eV": -3.75, "dipole_D": -0.75, "next_configuration_eV": 0.28, "starts_tried": 18}, {"distance_Å": 2.2, "screening": 5.47e-05, "electrons": "54 σ, 61 π, 28 δ, 8 φ", "spin": 1, "S²": 0.91, "highest_filled_level_eV": -3.61, "dipole_D": -0.71, "next_configuration_eV": 0.48, "starts_tried": 14}, {"distance_Å": 2.4, "screening": 1.75e-05, "electrons": "54 σ, 61 π, 28 δ, 8 φ", "spin": 1, "S²": 0.91, "highest_filled_level_eV": -3.48, "dipole_D": -0.73, "next_configuration_eV": 0.67, "starts_tried": 15}, {"distance_Å": 2.6, "screening": -1.93e-06, "electrons": "54 σ, 61 π, 28 δ, 8 φ", "spin": 1, "S²": 0.9, "highest_filled_level_eV": -3.36, "dipole_D": -0.79, "next_configuration_eV": 0.49, "starts_tried": 15}, {"distance_Å": 2.8, "screening": -1.09e-05, "electrons": "54 σ, 61 π, 28 δ, 8 φ", "spin": 1, "S²": 0.9, "highest_filled_level_eV": -3.24, "dipole_D": -0.84, "next_configuration_eV": 0.33, "starts_tried": 18}]}, "convergence_with_the_basis": [{"distance_Å": 0.6, "r²SCAN_eV": {"double_zeta": 2719.0, "triple_zeta": 2688.8, "quadruple_zeta": 2682.6}, "triple_over_quadruple_in_%": 0.2}, {"distance_Å": 1.0, "r²SCAN_eV": {"double_zeta": 313.1, "triple_zeta": 306.8, "quadruple_zeta": 304.2}, "triple_over_quadruple_in_%": 0.8}, {"distance_Å": 1.5, "r²SCAN_eV": {"double_zeta": 36.39, "triple_zeta": 35.99, "quadruple_zeta": 35.71}, "triple_over_quadruple_in_%": 0.8}, {"distance_Å": 2.2, "r²SCAN_eV": {"double_zeta": 2.088, "triple_zeta": 2.035, "quadruple_zeta": 2.027}, "triple_over_quadruple_in_%": 0.4}], "against_VASP": {"about": "How close VASP's PAW files can come. These are other runs than those above: r²SCAN without spin and with Fermi smearing of 0.3 eV, for the pair and its atoms, so that both codes treat spin and occupations alike. The values are free energies. VASP had its PBE-made files, a cubic box of 11 Å and the stated cutoff. Its error is against PySCF with all electrons, and includes those of its frozen cores, its overlapping spheres, its cutoff and its box, and that of PySCF's basis. The box's reached 3.5% in tests with Cs, at 3 eV. VASP's error is given as a percentage only where the all-electron repulsion is over 3 eV. A null is a run that didn't converge or finish, as VASP's may not where its spheres overlap far.", "values": [{"distance_Å": 1.2, "all_electrons_eV": 124.3, "VASP_eV": {"Lu_3 and Hg at 400 eV": 99.93, "Lu and Hg at 400 eV": 160.3, "Lu and Hg_sv_GW at 900 eV": 201.0}, "error_in_%": {"Lu_3 and Hg at 400 eV": -19.6, "Lu and Hg at 400 eV": 29.0, "Lu and Hg_sv_GW at 900 eV": 61.7}}, {"distance_Å": 1.3, "all_electrons_eV": 81.49, "VASP_eV": {"Lu_3 and Hg at 400 eV": 68.52, "Lu and Hg at 400 eV": 106.6, "Lu and Hg_sv_GW at 900 eV": 125.9}, "error_in_%": {"Lu_3 and Hg at 400 eV": -15.9, "Lu and Hg at 400 eV": 30.8, "Lu and Hg_sv_GW at 900 eV": 54.4}}, {"distance_Å": 1.4, "all_electrons_eV": 54.11, "VASP_eV": {"Lu_3 and Hg at 400 eV": 47.37, "Lu and Hg at 400 eV": 70.96, "Lu and Hg_sv_GW at 900 eV": 77.64}, "error_in_%": {"Lu_3 and Hg at 400 eV": -12.5, "Lu and Hg at 400 eV": 31.1, "Lu and Hg_sv_GW at 900 eV": 43.5}}, {"distance_Å": 1.5, "all_electrons_eV": 36.25, "VASP_eV": {"Lu_3 and Hg at 400 eV": 33.0, "Lu and Hg at 400 eV": 46.5, "Lu and Hg_sv_GW at 900 eV": 47.91}, "error_in_%": {"Lu_3 and Hg at 400 eV": -9.0, "Lu and Hg at 400 eV": 28.3, "Lu and Hg_sv_GW at 900 eV": 32.2}}, {"distance_Å": 1.6, "all_electrons_eV": 24.43, "VASP_eV": {"Lu_3 and Hg at 400 eV": 23.11, "Lu and Hg at 400 eV": 30.13, "Lu and Hg_sv_GW at 900 eV": 29.96}, "error_in_%": {"Lu_3 and Hg at 400 eV": -5.4, "Lu and Hg at 400 eV": 23.3, "Lu and Hg_sv_GW at 900 eV": 22.6}}, {"distance_Å": 1.8, "all_electrons_eV": 11.16, "VASP_eV": {"Lu_3 and Hg at 400 eV": 11.19, "Lu and Hg at 400 eV": 12.73, "Lu and Hg_sv_GW at 900 eV": 12.35}, "error_in_%": {"Lu_3 and Hg at 400 eV": 0.3, "Lu and Hg at 400 eV": 14.1, "Lu and Hg_sv_GW at 900 eV": 10.7}}, {"distance_Å": 2.0, "all_electrons_eV": 4.957, "VASP_eV": {"Lu_3 and Hg at 400 eV": 4.99, "Lu and Hg at 400 eV": 5.471, "Lu and Hg_sv_GW at 900 eV": 5.277}, "error_in_%": {"Lu_3 and Hg at 400 eV": 0.7, "Lu and Hg at 400 eV": 10.4, "Lu and Hg_sv_GW at 900 eV": 6.4}}, {"distance_Å": 2.2, "all_electrons_eV": 1.982, "VASP_eV": {"Lu_3 and Hg at 400 eV": 1.924, "Lu and Hg at 400 eV": 2.206, "Lu and Hg_sv_GW at 900 eV": 2.116}}, {"distance_Å": 2.4, "all_electrons_eV": 0.561, "VASP_eV": {"Lu_3 and Hg at 400 eV": 0.528, "Lu and Hg at 400 eV": 0.68, "Lu and Hg_sv_GW at 900 eV": 0.641}}]}, "run_times": ["a free atom's levels in PySCF, in r²SCAN and then Hartree–Fock, to choose its frozen core, 2 runs (1 atoms): 8 to 18 s each on 16 vCPUs (AMD EPYC).", "all-electron runs of a free atom in PySCF: a search of its configurations in r²SCAN, and then LDA, PBE0, ωB97M-V, Hartree–Fock, MP2 and CCSD(T), 2 runs (1 atoms): 48 to 147 s each on 16 vCPUs (AMD EPYC, Intel Xeon).", "all-electron runs of the pair at each distance in PySCF: a search of its configurations in r²SCAN, and then LDA, PBE0, ωB97M-V, Hartree–Fock, MP2 and CCSD(T) (2 atoms): 21,651 s on 32 vCPUs (AMD EPYC).", "a search of the pair's configurations, in all-electron Hartree–Fock in PySCF (2 atoms): 7,551 s on 32 vCPUs (AMD EPYC).", "all-electron runs of a free atom in PySCF, from each high-spin filling of its s and d orbitals: r²SCAN, LDA, PBE0, ωB97M-V, Hartree–Fock, MP2 and CCSD(T) (1 atoms): 289 s on 16 vCPUs (Intel Xeon).", "all-electron r²SCAN single points without spin in PySCF, of the pair and its atoms (2 atoms): 571 s on 16 vCPUs (AMD EPYC)."]}